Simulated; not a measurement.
{"formula": "Y3Al5O12", "space_group": "Ia-3d", "property": "relaxed structure and ground state", "method": {"name": "PBEsol", "program": "VASP 6.6.1", "in_general": "The crystal is relaxed with density functional theory in VASP, a plane-wave PAW code, using PBEsol, a GGA functional, with spin. DFT starts from a learned potential's guess (PET-MAD or PET-OMat) where that lies near the starting structure, and from the starting structure too where the guess goes far. A few collinear magnetic orders are tried wherever a moment survives, and the relaxation keeps the starting symmetry unless such an order lowers it. All this is at 0 K, for perfectly ordered crystals, without zero-point energy, spin–orbit coupling, a Hubbard U or long-range dispersion forces. VASP gives the energies, forces and stresses, and our own optimiser moves the atoms and the cell, with the stress corrected for the finite cutoff."}, "structure": {"cell": {"a": 11.996}, "sites": [["Y", "24c", 0.125, 0, 0.25], ["Al", "16a", 0, 0, 0], ["Al", "24d", 0.375, 0, 0.25], ["O", "96h", 0.0301, 0.0513, 0.649]], "relaxed_in": "PBEsol", "starting_structure": "a measured one from the Crystallography Open Database", "before_relaxation": {"space_group": "Ia-3d", "cell": {"a": 12}, "sites": [["Y", "24c", 0.125, 0, 0.25], ["Al", "16a", 0, 0, 0], ["Al", "24d", 0.375, 0, 0.25], ["O", "96h", 0.0303, 0.0506, 0.6488]]}}, "values": {"volume_Å3_per_atom": 10.79, "density_g_per_cm3": 4.57, "formation_energy_eV_per_atom": -3.357, "band_gap_eV": 4.5, "least_direct_gap_eV": 4.5, "magnetic_order": "none"}, "measured": ["Measured at an unlisted temperature: a = 12.000 Å (Dobrzycki et al., Inorganic Chemistry, 2004; COD 4312143). The relaxed volume is 0.1% smaller. In the measured cell, the relaxed fractional coordinates put every atom within 0.01 Å of its measured place."], "notes_on_the_results": {"notes": ["Relaxed Y₃Al₅O₁₂: space group Ia-3d, 80 atoms in the primitive cell, 10.79 Å³ per atom, 4.57 g/cm³", "Neighbours: Y has 8 O (4 at 2.30 and 4 at 2.43 Å). Al1 has 6 O at 1.92 Å [AlO₆ octahedron, angles 86 to 94°]. Al2 has 4 O at 1.77 Å [AlO₄ tetrahedron, angles 100 to 114°]. O has 2 Al at 1.77 and 1.92 Å (130° apart) and 2 Y at 2.30 and 2.43 Å. The shortest Y–Al distance is 3.00 Å, Al–Al 3.35 Å and Y–Y 3.67 Å.", "Formation energy: −3.357 eV per atom, from hcp Y (space group P6_3/mmc), fcc Al (space group Fm-3m) and O₂ molecules.", "Magnetism: no moments survive from a start with parallel spins.", "Band gap (PBEsol): 4.50 eV, direct, at Γ."]}, "run_times": {"this_calculation": ["The learned potential PET-MAD, first guess at the structure, which DFT may not use (80 atoms): 15 s on 4 vCPUs (AMD EPYC).", "VASP, PBEsol single point, 2 runs (80 atoms): 4.6 min (3×3×3 k-mesh) and 6.3 min (2×2×2 k-mesh, spin-polarised, light settings) on 32 vCPUs (Intel Xeon).", "The learned potential PET-OMat, finite-difference Hessian to precondition DFT's relaxation (80 atoms): 18 s on 4 vCPUs (AMD EPYC).", "VASP, PBEsol relaxation (80 atoms, 2×2×2 k-mesh, 3 steps): 7.5 min on 32 vCPUs (Intel Xeon).", "VASP, PBEsol single point with band energies (80 atoms, 3×3×3 k-mesh, bands at 10 k-points): 9.0 min on 32 vCPUs (Intel Xeon).", "Together these used 15 vCPU-hours."]}}